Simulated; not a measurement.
{"formula": "AgO", "space_group": "P2_1/c", "property": "electronic permittivity and Born charges", "method": {"name": "HSE06 perturbation theory, with the ions held, on the structure from r²SCAN", "program": "dft", "known_error": "In our tests of HSE06 on 19 crystals without moments, the electronic permittivity was typically 2% from the measured one, and at worst 35% too low."}, "notes": ["The structure's stability wasn't tested in HSE06."], "caution": "Some of these results are doubtful; see the notes after them.", "values": {"electronic_permittivity": null, "refractive_index": null, "principal_refractive_indices": null, "birefringence": null, "reflectance_below_the_gap": null, "electronic_polarisability_Å3_per_formula_unit": null, "electronic_permittivity_tensor": null, "born_charges_e": null}, "structure": {"cell": {"a": 5.797, "b": 3.529, "c": 5.535, "beta": 107.12}, "sites": [["Ag", "2a", 0, 0, 0], ["Ag", "2d", 0.5, 0, 0.5], ["O", "4e", 0.2068, 0.1685, 0.7803]], "relaxed_in": "r²SCAN", "starting_structure": "a measured one from the Crystallography Open Database"}, "ground_state": {"method": "r²SCAN", "program": "dft", "energy_above_hull_meV_per_atom": 0, "magnetic_order": "none"}, "notes_on_the_results": {"notes": ["The numbers that follow are only as calculated, and are too unsure to count as results. The response to a field didn't converge with the k-points of our usual mesh, and no finer one was run.", "Electronic permittivity ε∞, with the ions held: 8.02 along b, and from 8.84 to 15.53 in the plane of a and c, with a mean of 10.80. Well below the gap and above the vibrations, the mean gives a refractive index of 3.286, and the birefringence is 1.109.", "Born charges in e, as means over directions: Ag1 +2.56 (principal values +0.51, +2.83 and +4.35), Ag2 +1.23 (principal values +0.75, +1.13 and +1.81), O −1.90 (principal values −3.59, −1.36 and −0.74).", "Where the gap without exact exchange is narrow or closed, as it is here, HSE06's electronic permittivity can be far off.", "The remaining notes are on the crystal's structure and ground state.", "In r²SCAN, a gap as narrow as this crystal's is often half the real one, or less."]}, "run_times": {"this_property": ["HSE06 single point (8 atoms, 72 k-points): 4.0 min on 16 vCPUs (AMD EPYC).", "HSE06 DFPT permittivity and Born charges with their ground state (8 atoms, 72 k-points): 91 min on 16 vCPUs (AMD EPYC).", "Together these used 25 vCPU-hours."]}}